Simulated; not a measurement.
{"step": "SiCl2CH2CHCH2* → SiClCH2CHCH2* + Cl*", "face": "CoSi₂(110)", "about": "Part of a network of reactions for the thermal atomic layer deposition of CoSi2 on itself. The slab was cut from the crystal at rev-vdW-DF2's lattice (a = 5.349 Å), and is 7.6 Å thick, with its lowest 60% of atoms held and Co and Si outermost. In rev-vdW-DF2 its surface energy is 16% above that of the lowest face that was tried, (111), at chemical potentials midway between those of the film's equilibria with its two neighbouring solids. In rev-vdW-DF2's tests of this slab with Cl, CO and an adatom, a finer k-mesh than the energies' moved an energy of adsorption by up to 0.03 eV (1.8%), a wider cell (where the site was the same) by 0.02 eV (1.3%), and more held layers by 0.03 eV (1.8%), where the percentages are of those energies' mean size.", "method": "Plane-wave PAW DFT in our DFT code. rev-vdW-DF2 made the structures and vibrations, from starts that learned potentials proposed, and r²SCAN+rVV10, optB88-vdW and RPBE are single points on those structures. optB88-vdW is close kin to rev-vdW-DF2, so their agreement shows little, and RPBE has no dispersion, so it binds large fragments too weakly. A star marks what is adsorbed. Each fragment is alone in its cell on a clean face, where a film that grows is crowded and rough. Energies are electronic, with no zero-point energy unless they say so. The slab is Co30Si60, with its lowest 54 atoms held, in a cell of 1.21 nm² by 25 Å, with a dipole correction. Its k-mesh is 2×2 shifted for structures and 3×3 shifted for energies, which are extrapolated from a Gaussian smearing of 0.2 eV. Each energy had a search for lower electronic states. rev-vdW-DF2's also tested for a magnet, and the other methods have spin only where it found one. Wavenumbers are with the slab held still, so by the reduced mass the stretch of a bond to one of its atoms is too low, by up to about half where that atom is much the lighter. Reactants and products are each at their lowest found, and apart, from runs that aren't among those timed here. Atoms count as bonded within 1.22 times the sum of their covalent radii plus 0.1 Å, and hollows of different stacking aren't told apart.", "search": "The learned potential PET-MAD began 18 scans and 40 guesses with the bonds half made, and refined the lowest, which it also tried at 24 other places. Another learned potential climbed from 32 copies of the lowest tops. DFT tried 3 of the lowest paths, and a lower one may exist. Moves between sites and conformers are taken to be faster than the step. One calculator jumped between all these structures, which is the likely cause of any warning on its trajectory's energy.", "known_errors": ["Against 15 barriers of small molecules on Ru, Rh, Ir and NiAl, derived from measurements (three are those of functionals that match molecular beams, one of them RPBE), the mean absolute error was 0.41 eV (46% of the mean size) in rev-vdW-DF2, 0.50 (55%) in r²SCAN+rVV10, 0.35 (39%) in optB88-vdW and 0.16 (18%) in RPBE. On average rev-vdW-DF2 put the 7 from the gas 0.56 eV (77%) too low, the 5 splittings on the surface 0.29 eV (31%) too low and the 3 recombinations 0.28 eV (22%) too high. In rev-vdW-DF2, 29 differences between them of over 0.2 eV (0.87 on average) were 58% off, and 86% had the right sign. So rev-vdW-DF2 missed our pass mark (0.2 eV and 25%, with differences under 50% off and 85% right in sign). RPBE met it. Trends between faces are barely tested. No measured case had a halogen, a precursor or a large ligand, or was on Mo or a silicide.", "A random 162 steps were searched again on PET-MAD alone, about three times as hard and from another seed. In rev-vdW-DF2 its top was over 0.1 eV lower (about 14% of a typical barrier) in 24, and that much higher in 11. Only 10 of the lower ones were converged saddles that lead to the products, and those were at most 0.5 eV lower.", "As a test of the program alone, VASP made r²SCAN+rVV10 single points on the same structures for 1099 steps of smaller fragments without spin. Its barriers differed from our DFT code's by a mean 0.004 eV (0.6% of their mean size), and by at most 0.03."], "outcome": "The top is a saddle that was converged on DFT's forces, with a negative curvature along its mode. DFT relaxations from its two sides gave the structures before and after it. Those could stop at 0.05 eV/Å, so either may be a shelf and no true minimum.", "top_above_the_reactants_eV": {"rev-vdW-DF2": 0.14, "r²SCAN+rVV10": 0.13, "optB88-vdW": 0.14, "RPBE": 0.17, "range": "0.04 eV, 28% of their mean size (0.01 eV without RPBE)"}, "reaction_energy_eV": {"rev-vdW-DF2": 0.09, "r²SCAN+rVV10": 0.03, "optB88-vdW": 0.1, "RPBE": 0.09, "range": "0.07 eV, of values near zero (0.07 eV without RPBE)", "signs": "too near zero to tell"}, "rates": {"about": "By transition-state theory, at kT/h over the highest in free energy of the top and the two sides, with no tunnelling, diffusion or count of equivalent paths. Where two fragments meet, a constant is per site, and is to be multiplied by both coverages. The adsorbate's atoms vibrate harmonically on a rigid slab, with imaginary modes and those under 50 cm⁻¹ raised to that, which understates the entropy of what is loosely bound.", "°C": [200, 300, 400], "forward": {"rev-vdW-DF2_zero_point_change_to_the_top_eV": -0.02, "rev-vdW-DF2_prefactor_over_the_top_at_300_°C_per_s": "4.2e+12", "log10_rate_constant_per_s": {"rev-vdW-DF2": [11.3, 11.6, 11.7], "r²SCAN+rVV10": [11.4, 11.6, 11.8], "optB88-vdW": [11.3, 11.6, 11.7], "RPBE": [11.1, 11.4, 11.6], "range": [0.3, 0.2, 0.2], "range_without_RPBE": [0.1, 0.0, 0.1]}}, "backward": {"rev-vdW-DF2_zero_point_change_to_the_top_eV": -0.02, "rev-vdW-DF2_prefactor_over_the_top_at_300_°C_per_s": "8.9e+12", "log10_rate_constant_per_s": {"rev-vdW-DF2": [12.5, 12.6, 12.7], "r²SCAN+rVV10": [12.0, 12.2, 12.3], "optB88-vdW": [12.7, 12.7, 12.8], "RPBE": [12.3, 12.4, 12.5], "range": [0.7, 0.5, 0.5], "range_without_RPBE": [0.7, 0.5, 0.5]}}}, "in_rev-vdW-DF2": {"apart": {"SiCl2CH2CHCH2*": "C to 1 Si (×2); Si to 1 Co", "SiClCH2CHCH2*": "C to 1 Si (×2); Si to 1 Co and 1 Si", "Cl*": "Cl to 1 Co and 1 Si"}, "along_the_path": {"before": {"eV_against_the_top_on_the_structures_mesh": -0.14, "parting_Si9–Cl10_Å": 2.2, "bonded": "C to 1 Si (×2); Si to 1 Co"}, "top": {"eV_against_the_top_on_the_structures_mesh": 0.0, "parting_Si9–Cl10_Å": 3.04, "bonded": "C to 1 Si (×2); Si to 1 Co; Cl to 1 Si"}, "after": {"eV_against_the_top_on_the_structures_mesh": -0.07, "parting_Si9–Cl10_Å": 3.86, "bonded": "C to 1 Si (×2); Si to 1 Co and 1 Si; Cl to 1 Si"}}, "at_the_top": {"bonds_to_the_slab_Å": {"C1–Si(s)": [1.92], "C4–Si(s)": [1.97], "Si9–Co(s)": [2.12], "Cl10–Si(s)": [2.23]}, "own_bonds_Å": {"C1–C4": 1.53, "C4–C6": 1.53, "C6–Si9": 1.89, "Si9–Cl11": 2.07}, "bader_charge_e": -1.47, "bader_charges_e": {"C1": -0.64, "C4": -0.55, "C6": -0.69, "Si9": 1.73, "Cl10": -0.71, "Cl11": -0.74}, "work_function_eV": {"clean": 5.09, "with_it": 4.82}, "d_band_centre_of_the_bonded_atoms_when_clean_eV": -1.17, "largest_move_of_a_slab_atom_Å": 0.34, "wavenumbers_cm-1": "32i 44 67 84 125 139 157 189 244 281 295 381 488 550 578 634 696 713 895 985 1013 1051 1084 1142 1172 1263 1361 1377 2896 2917 2933 2956 2975", "structure_Å": "C1 0.00 0.00 1.71; H2 0.48 0.60 2.51; H3 0.34 -1.05 1.85; C4 -1.53 0.08 1.77; H5 -1.83 1.13 1.92; C6 -2.14 -0.82 2.86; H7 -3.09 -0.39 3.25; H8 -1.48 -0.96 3.72; Si9 -2.64 -2.46 2.07; Cl10 0.00 -3.97 2.06; Cl11 -3.39 -3.67 3.58; Si(s) 0.65 0.54 -0.01; Si(s) -2.16 -0.43 -0.02; Co(s) -2.72 -2.71 -0.03; Si(s) -0.87 -4.07 0.01"}}, "doubts": ["Some of these results are doubtful; see the notes after them."], "notes_on_the_results": {"doubts": ["SiClCH2CHCH2* moves an atom of the slab by 0.83 Å, so it doesn't simply lie on the face as that was cut."]}, "run_times": ["a search for a fragment's poses with the learned potential PET-MAD (101 atoms): 1,029 s on 16 vCPUs (AMD EPYC).", "a search for a step's saddles with the learned potential PET-MAD (101 atoms): 1,395 s on 16 vCPUs (AMD EPYC).", "rev-vdW-DF2 search for a saddle and its ends in our DFT code, with the learned potential PET-MAD choosing the steps (101 atoms): 2,883 s on 16 vCPUs (Intel Xeon).", "rev-vdW-DF2 relaxation of a slab in our DFT code (90 atoms): 25 s on 16 vCPUs (AMD EPYC).", "rev-vdW-DF2 single point on a slab in our DFT code, with a search for lower electronic states, 3 runs (90 to 101 atoms): 59 to 737 s each on 16 vCPUs (AMD EPYC, Intel Xeon).", "r²SCAN+rVV10 single point on a slab in our DFT code, with a search for lower electronic states, 2 runs (90 to 101 atoms): 132 to 180 s each on 16 vCPUs (AMD EPYC).", "optB88-vdW single point on a slab in our DFT code, with a search for lower electronic states, 2 runs (90 to 101 atoms): 67 to 154 s each on 16 vCPUs (AMD EPYC, Intel Xeon).", "RPBE single point on a slab in our DFT code, with a search for lower electronic states, 2 runs (90 to 101 atoms): 38 s each on 16 vCPUs (AMD EPYC).", "searches for saddles and their ends with a learned potential, and not DFT (101 atoms): 22 s on one shared H100.", "rev-vdW-DF2 force constants of an adsorbate by finite differences in our DFT code, 2 runs (101 atoms): 589 to 1,465 s each on 16 vCPUs (AMD EPYC, Intel Xeon)."]}